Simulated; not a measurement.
{"formula": "Nb3Si", "space_group": "Pm-3n", "property": "shifts of the vibrations at Γ with pressure", "method": {"name": "harmonic modes at Γ, from force constants by perturbation theory in r²SCAN, in cells with 2% less and more volume, with the shape and atoms relaxed", "program": "The DFT code, with our own scripts for the modes and their slopes", "known_error": "In our only test on a metal, Sb, the slope was nearly twice the measured one, while in 14 insulators without moments, half of 62 measured slopes, all under 10 cm⁻¹ per GPa, were met within 0.4."}, "notes": ["A Grüneisen parameter is −d ln ν/d ln V, and a slope is that times the frequency over the bulk modulus, both at zero pressure and 0 K.", "A line whose frequency is imaginary or zero is given no shift.", "In our tests, two codes' Grüneisen parameters differed by up to 0.15 for lines above 170 cm⁻¹, and mostly by up to 0.4 for those from 90 to 150, and none under 90 was compared. For a line near 90 cm⁻¹ that pressure softens fast, they were −5.9 and −4.4.", "A negative frequency is an imaginary one.", "The k-points can move a metal's low modes far: in our tests a denser mesh raised one by half in one metal, and made a large imaginary one real in another.", "The remaining notes are on the crystal's structure and ground state.", "A real form can lie above another if it is made at high pressure or temperature. DFT can also misrank two forms, as r²SCAN puts rutile above anatase, and hcp Co above bcc."], "caution": "Some of these results are doubtful; see the notes after them.", "structure": {"cell": {"a": 5.098}, "sites": [["Nb", "6c", 0.25, 0, 0.5], ["Si", "2a", 0, 0, 0]], "relaxed_in": "r²SCAN", "starting_structure": "a calculated one from the Materials Project"}, "values": {"highest_mode_slope_cm-1_per_GPa": null, "highest_mode_gruneisen_parameter": null, "least_gruneisen_parameter_of_modes_from_50_cm-1": null, "modes": [{"frequency_cm-1": -43, "symmetry": "T1g", "allowed_in": "neither Raman nor infrared", "gruneisen_parameter": null, "slope_cm-1_per_GPa": null, "kinetic_energy_and_motion": "Nb 100%"}, {"frequency_cm-1": 105, "symmetry": "T2g", "allowed_in": "Raman", "gruneisen_parameter": null, "slope_cm-1_per_GPa": null, "kinetic_energy_and_motion": "Nb 100%"}, {"frequency_cm-1": 155, "symmetry": "T2u", "allowed_in": "neither Raman nor infrared", "gruneisen_parameter": null, "slope_cm-1_per_GPa": null, "kinetic_energy_and_motion": "Nb 86%"}, {"frequency_cm-1": 165, "symmetry": "Eg", "allowed_in": "Raman", "gruneisen_parameter": null, "slope_cm-1_per_GPa": null, "kinetic_energy_and_motion": "Nb 100%"}, {"frequency_cm-1": 165, "symmetry": "T1u", "allowed_in": "infrared", "gruneisen_parameter": null, "slope_cm-1_per_GPa": null, "kinetic_energy_and_motion": "Nb 92%"}, {"frequency_cm-1": 165, "symmetry": "A2g", "allowed_in": "neither Raman nor infrared", "gruneisen_parameter": null, "slope_cm-1_per_GPa": null, "kinetic_energy_and_motion": "Nb 100%"}, {"frequency_cm-1": 254, "symmetry": "T1u", "allowed_in": "infrared", "gruneisen_parameter": null, "slope_cm-1_per_GPa": null, "kinetic_energy_and_motion": "Si 83%, Nb 17%; stretches Nb–Si"}, {"frequency_cm-1": 266, "symmetry": "T2u", "allowed_in": "neither Raman nor infrared", "gruneisen_parameter": null, "slope_cm-1_per_GPa": null, "kinetic_energy_and_motion": "Si 86%; stretches Nb–Si"}], "bulk_modulus_GPa": 188}, "ground_state": {"method": "r²SCAN", "program": "dft", "energy_above_hull_meV_per_atom": 84, "magnetic_order": "none"}, "notes_on_the_results": {"notes": ["In frozen waves, with the same functional and other k-points, the mode nearest to the one at 43i cm⁻¹ lies at 28, so that frequency is doubtful.", "If it's really a metal, free electrons largely hide the infrared lines.", "An imaginary frequency means that in r²SCAN the crystal would distort along that vibration. Moving the atoms along the vibration at 43i cm⁻¹ would lower the space group to P4_2/m, R-3 or C2/c, or further, depending on how its components are combined.", "No shift counts as a value, since the structure is unstable as calculated.", "In its harmonic spectrum, by frozen waves, a mode at Γ or on the zone's boundary is too soft, beside the calculation's noise, to be sure of its frequency or that it's real.", "The remaining notes are on the crystal's structure and ground state.", "Another structure of this formula, a measured one (COD 2106741) in space group P4_2/n, lies 74 meV per atom below the crystal."]}, "run_times": {"this_property": ["r²SCAN relaxation in a fixed cell, 3 runs (8 atoms, 686 k-points, 1 step): 9 to 15 s each on 4 vCPUs (AMD EPYC), summing to 34 s.", "r²SCAN DFPT Γ-point phonons with their ground state, 3 runs (8 atoms, 686 k-points): 89 to 98 s each on 16 vCPUs (AMD EPYC), summing to 4.7 min.", "Together these used 77 vCPU-minutes."]}}